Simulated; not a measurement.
{"formula": "TiFeC", "space_group": "P-62m", "property": "altermagnetism and spin splitting", "method": {"name": "r²SCAN", "program": "dft", "known_error": "Its classing of a given order agreed with a second analysis for all 137 antiferromagnets in our tests, so it is as sure as the calculated order and structure."}, "notes": ["The remaining notes are on the crystal's structure and ground state.", "r²SCAN puts the magnetic metals Cr, Fe and Co too low in energy beside many of their compounds, so one that has been made can seem unstable, most of all where that element is among its competing phases.", "A non-collinear magnetic order, of which none was calculated, may be lower.", "r²SCAN can give a metal moments that are too large, or that the real one lacks, and can choose the wrong order."], "structure": {"cell": {"a": 5.729, "c": 3.033}, "sites": [["Ti", "3f", 0.4109, 0, 0], ["Fe", "3g", 0.7554, 0, 0.5], ["C", "1a", 0, 0, 0], ["C", "2d", "1/3", "2/3", 0.5]], "relaxed_in": "r²SCAN", "starting_structure": "a calculated one from the Open Quantum Materials Database"}, "values": {"is_altermagnet": false, "largest_spin_moment_within_a_sphere_μB": 1.31}, "ground_state": {"method": "r²SCAN", "program": "dft", "energy_above_hull_meV_per_atom": 260, "magnetic_order": "antiferromagnetic"}, "notes_on_the_results": {"notes": ["In the calculated order, spins are opposed in 2/3 of the Fe–Fe pairs at 2.43 Å and in none at 3.03 Å. The real crystal's pattern can be another.", "It isn't an altermagnet, since a translation takes one spin's atoms to the other's, which makes the two spins' bands the same at every k-point. None of the orders that were searched is one."]}}